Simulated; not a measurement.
{"formula": "LuFe2O4", "space_group": "C2/m", "property": "magnetic ground state among collinear orders", "method": {"name": "r²SCAN+U (U = 2.5 eV on Fe)", "program": "dft", "known_error": "On oxides and halides with a U in our tests, it told rightly whether a magnet has a net moment or is an antiferromagnet in 158 of 184, missed measured ordered moments by 0.3 μB on average, and gave an order to 10 of 11 that really have none. Its competing phases and elements may have used any of our builds. Put on one zero, their energies agreed within 0.13 meV per atom in nine of ten, but about one magnetic run in fifty ended in another state."}, "notes": ["The moments are spins alone, and a site's is that within a sphere whose radius is about 0.4 of its atom's shortest bond.", "A label such as O1 counts that element's sites, in the structure's order.", "With a U, an order of the d orbitals can distort a crystal far more than it really does."], "caution": "Some of these results are doubtful; see the notes after them.", "structure": {"cell": {"a": 5.972, "b": 3.451, "c": 8.577, "beta": 103}, "sites": [["Lu", "2a", 0, 0, 0], ["Fe", "4i", 0.2152, 0, 0.6418], ["O", "4i", 0.1294, 0, 0.3851], ["O", "4i", 0.2938, 0, 0.877]], "relaxed_in": "r²SCAN+U (U = 2.5 eV on Fe)", "starting_structure": "a calculated one from the Materials Project"}, "values": {"magnetic_order": "antiferromagnetic", "kind_of_order_is_decided_in_this_method": true, "net_moment_μB_per_formula_unit": 0.0, "site_moments_μB": {"Fe": [3.63, -3.63], "O1": [0.16, -0.16], "O2": [0.08, -0.08]}, "list_of_orders": [{"order": "spins opposed in 1/3 of the Fe–Fe pairs at 3.09 Å, all at 4.64 Å and 1/3 at 6.30 Å", "energy_meV_per_magnetic_atom": -13.0}, {"order": "spins opposed in 1/3 of the Fe–Fe pairs at 3.09 Å, 2/3 at 4.64 Å and 2/3 at 6.30 Å", "energy_meV_per_magnetic_atom": -12.2}, {"order": "the ground state's order (spins opposed in 1/3 of the Fe–Fe pairs at 3.09 Å, all at 4.64 Å and 2/3 at 6.30 Å)", "energy_meV_per_magnetic_atom": -8.6}, {"order": "spins opposed in 2/3 of the Fe–Fe pairs at 3.09 Å, none at 4.64 Å and 2/3 at 6.30 Å", "energy_meV_per_magnetic_atom": -4.4}, {"order": "parallel spins", "energy_meV_per_magnetic_atom": 0}, {"order": "spins opposed in all of the Fe–Fe pairs at 3.09 Å, all at 4.64 Å and all at 6.30 Å", "energy_meV_per_magnetic_atom": 11.2}]}, "measured": ["The measured net moment is 2.9 μB per formula unit, a saturated moment, from the magnetisation (quoted by Gaw et al., arXiv:1406.7418, 2014).", "A measured moment includes the orbital part, which a calculation without spin–orbit coupling leaves out.", "Measured on LuFe2O4 (R-3m): net moment 0.414 μB/atom (a saturated moment, from the magnetisation).", "Measured on LuFe2O4 (charge-ordered layered rhombohedral-derived, R-3m): saturation moment per atom 0.4143 μB (magnetisation)."], "ground_state": {"method": "r²SCAN+U", "program": "dft", "energy_above_hull_meV_per_atom": 52}, "notes_on_the_results": {"notes": ["By their coarse meshes of k-points, the list's energies can be several meV off.", "The crystal's structure is within 0.1 Å of space group R-3m.", "The crystal's relaxation began in space group R-3m with 7 atoms in the primitive cell, and didn't keep that symmetry.", "Another structure of this formula, one from the Materials Project in space group P-1, lies 31 meV per atom below the crystal.", "The lowest calculated mixture of competing phases rests on the fitted energy of Fe, with which that metal's compounds are usually off by 0.1 eV for each of its atoms, and seldom by over 0.3. Alloys and other metal-rich compounds of Fe are left out in r²SCAN+U, and one of them might lower the mixture.", "Spins are parallel out to 3.09 Å, and opposed in all of the Fe–Fe pairs at 3.12 Å and in 2/3 at 3.45 Å.", "This is the lowest state found from 11 collinear starts. The list's distances and energies, per Fe, are from rougher runs with fewer k-points, on the structure relaxed from parallel spins. With the two compared states relaxed and with the full k-points, this state lies 13.0 meV per Fe below parallel spins. The order that is lowest in the list ends 0.8 meV per Fe above this one. The list leaves out further states, from −1.2 up.", "The electrons with a U may settle in several states, and this is the lowest that a search found in this cell. The orbitals with a U have less symmetry than the starting structure, and the atoms were free to follow. A run that starts from free atoms' orbitals, with high parallel spins, ends instead in another metallic state. That lies 34 meV per atom above the lowest state that a search of the orbitals finds, with both on a starting guess that a learned potential had relaxed and DFT hadn't.", "The crystal comes out as a metal with its U, which suits insulators: a U favours moments, and an order of charges or orbitals that would open a gap can be missed."]}}